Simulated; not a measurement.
{"formula": "Ca5P3F", "space_group": "P6_3/mcm", "property": "surface energy and band edges", "of": {"face": "(1 0 -1 1)", "termination": "half a plane of Ca2F, with P at 0.69 Å beneath it as cut"}, "method": {"name": "r²SCAN on a slab", "program": "dft"}, "notes": ["The cut leaves half of one plane on each side, and a face that ends in a whole plane can have very different values.", "The cut breaks 12.6 Ca–P (2.82 to 3.02 Å) and 6.3 Ca–F (2.60 Å) bonds per nm², besides 7.5 Ca–P (3.47 Å) contacts, for the two new faces together.", "The slab is bare and stoichiometric. A learned potential (PET-OMat) chose its cut and starting positions, from which r²SCAN relaxed it, with its middle held."], "caution": "Some of these results are doubtful; see the notes after them.", "structure": {"cell": {"a": 8.237, "c": 6.509}, "sites": [["Ca", "4d", "1/3", "2/3", 0], ["Ca", "6g", 0.2468, 0, 0.25], ["P", "6g", 0.6086, 0, 0.25], ["F", "2b", 0, 0, 0]], "relaxed_in": "r²SCAN", "starting_structure": "a calculated one from the Open Quantum Materials Database", "slab": {"atoms": 180, "thickness_A": 24.0, "surface_cell": {"a": 10.5, "b": 15.68, "gamma": 75.1}}}, "values": {"surface_energy_J_per_m2": null, "ionisation_energy_eV": null, "electron_affinity_eV": null}, "ground_state": {"method": "r²SCAN", "program": "dft", "energy_above_hull_meV_per_atom": 0, "magnetic_order": "none"}, "notes_on_the_results": {"notes": ["More than 3.5 Å below the face, neighbouring atoms move 0.5 Å against each other as the slab relaxes, so it may no longer be a piece of this crystal. So its figures are unreliable, and none is given as a value.", "The remaining notes are on the crystal's structure and ground state.", "At its size, the gap in r²SCAN is typically 20 to 40% too narrow, by our tests, and can be under half the real one."], "on_the_method": {"known_error": "None applies, since it gives no value."}}, "run_times": {"this_property": ["The learned potential PET-OMat, first guess at the structure, which DFT may not use (18 atoms): 11 s on 4 vCPUs (AMD EPYC).", "The learned potential PET-OMat, screening and relaxations of candidate slabs, 3 runs (at most 128 atoms): from 3.1 min (1 face) to 12 min (12 faces) on 16 vCPUs (AMD EPYC), summing to 19 min.", "r²SCAN relaxation in a fixed cell, 7 runs (cell with vacuum): from 24 s (36 atoms, 6 k-points, 5 steps) to 3.8 min (180 atoms, 4 k-points, 6 steps) on 16 vCPUs (AMD EPYC), summing to 11 min.", "r²SCAN single point, 12 runs: from 14 s (36 atoms, 6 k-points, cell with vacuum) to 5.9 min (90 atoms, 42 k-points, cell with vacuum) on 16 vCPUs (AMD EPYC), summing to 16 min.", "r²SCAN single point, 5 runs: from 14 s (18 atoms, 30 k-points) to 29 s (36 atoms, 20 k-points) on 4 vCPUs (AMD EPYC), summing to 1.9 min.", "r²SCAN single point with band energies, 3 runs (cell with vacuum): from 1.9 min (54 atoms, 20 k-points, bands at 20 k-points) to 6.7 min (180 atoms, 4 k-points, bands at 14 k-points) on 16 vCPUs (AMD EPYC), summing to 12 min.", "r²SCAN single point with band energies, 2 runs (18 atoms, bands at 1 k-point): 9 s (4×4×4 k-mesh) and 9 s (36 k-points) on 4 vCPUs (AMD EPYC).", "HSE06 single point with band energies (18 atoms, 4×4×4 k-mesh, bands at 1 k-point): 28 s on 16 vCPUs (AMD EPYC).", "HSE06 single point, 2 runs (cell with vacuum): 57 s (36 atoms, 6 k-points) and 75 s (72 atoms, 2 k-points) on 16 vCPUs (AMD EPYC).", "Together these used 16 vCPU-hours.", "These runs were for 4 cuts of its faces together."]}}